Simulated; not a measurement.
{"formula": "Hf2CN", "space_group": "P4/mmm", "property": "optical response and colour of a metal", "method": {"name": "r²SCAN", "program": "dft", "known_error": "In our tests on 21 metals, its reflectance near 633 nm missed the measured one by 4 percentage points in the median, but by 19 to 28 in copper, TiN and AuAl₂, and in an earlier test by 38 in VN."}, "notes": ["The spectrum is that of independent particles, without local fields or spin–orbit coupling. The free electrons' damping isn't calculated, but taken as 0.1 eV. The transitions between bands are smeared by 0.1 eV, and their lifetimes, which would smooth peaks and dips, are left out.", "A reflectance is a flat surface's at normal incidence, and the colour is that of its mirror reflection in daylight. They and ε are means over polarisations. The film is free-standing and has that mean ε, and the sunlight is AM1.5G. The sphere is far smaller than the wavelength, and a value for a range is a mean over photon energy. The dip is the lowest clear local minimum from 390 to 750 nm, and its place is only rough.", "The lowest plasmon is taken as the first energy at which ε₁ rises through zero with an ε₂ under 2, or under 5 if that zero is sharp. The strongest peak of energy loss can lie far higher. Over 8 eV ε₁ often grazes zero, so the plasmon can be many eV wide, and another zero could have counted. Its energy hasn't been tested against measurement."], "caution": "The crystal's structure or ground state is in some doubt; see the notes after the results.", "values": {"unscreened_plasma_energy_of_free_electrons_eV": 6.61, "least_unscreened_plasma_energy_over_polarisations_eV": 6.47, "polarisation_of_plasmon_and_onset": "none, as they are those of the mean ε", "lowest_plasmon_eV": 22.28, "interband_onset_eV": null, "reflectance_percent": {"450 nm": 20, "550 nm": 34, "633 nm": 59, "650 nm": 64}, "permittivity_at_633_nm": {"ε1": -4.1, "ε2": 3.9}, "dip_in_reflectance": {"wavelength_nm": 470, "reflectance_percent": 19}, "interband_ε2": {"0.5 eV": 18, "0.75 eV": 16, "1 eV": 14, "1.25 eV": 6.9, "1.5 eV": 4.5, "2 eV": 3.3, "3 eV": 4.3, "5 eV": 7.0}, "plasmonic_quality_−ε1/ε2_at_633_nm": 1.0, "colour_CIELAB": {"L*": 67, "a*": 17, "b*": 26, "C*": 32}, "sunlight_absorbed_by_an_opaque_piece_percent": 37, "daylight_through_a_10_nm_film_percent": 66, "width_of_hyperbolic_range_eV": 0.0, "absorption_of_a_small_sphere_in_water_um2_per_um3": {"400 to 700 nm": 32, "700 to 1350 nm": 6.1}, "mean_interband_ε2_from_800_to_2500_nm": 12}, "structure": {"cell": {"a": 3.242, "c": 4.579}, "sites": [["Hf", "1a", 0, 0, 0], ["Hf", "1d", 0.5, 0.5, 0.5], ["C", "1b", 0, 0, 0.5], ["N", "1c", 0.5, 0.5, 0]], "relaxed_in": "r²SCAN", "starting_structure": "a calculated one from the Open Quantum Materials Database"}, "ground_state": {"method": "r²SCAN", "program": "dft", "energy_above_hull_meV_per_atom": 12, "magnetic_order": "none"}, "notes_on_the_results": {"notes": ["The free electrons' plasma energy is 6.61 eV (6.5 across c and 6.9 along c). The mean ε₁ first rises through zero at 2.36 eV, but with an ε₂ of 3.6 that is too damped to count as a plasmon. With such a loss a zero counts only if its width is under a fifth of its energy, and this one's width is 0.80 eV. The lowest zero that is sharp, or has little loss, is the plasmon at 22.28 eV. By axis, the lowest plasmons are: none under 8 eV (a zero at 2.39 eV is too damped) across c and 2.33 eV along c.", "Up to 8 eV, the mean ε₂ of the transitions between bands has local peaks of 20 at 0.6 eV and 8.9 at 5.7 eV. It is already over 1 at 0.3 eV, the lowest energy that is looked at, so no onset is given. A clear window, in which it stays under 1 just above the plasmon, is looked for only where the plasmon lies under 5 eV.", "At 633 nm, by axis, ε is −3.6 + 4.7i across c and −5.0 + 2.3i along c. Depending on the polarisation, it reflects 52% across c and 74% along c, a contrast of 21 points by the unrounded values.", "Between 0.5 and 5 eV, a small sphere of it in water absorbs with its most prominent peak at 2.04 eV, where its cross-section for each volume is 63 μm² per μm³ and ε is −3.6 + 2.2i for the polarisation that absorbs most. The sphere's plasmon needs ε₁ near −3.5 and a small ε₂.", "The remaining notes are on the crystal's structure and ground state.", "The crystal lies 12 meV per atom above another structure of this formula, one from our own calculations in space group I4_1/amd."]}, "run_times": {"this_property": ["r²SCAN single point with independent-particle optics (4 atoms, 1,210 k-points, 27 empty bands): 8.5 min on 4 vCPUs (AMD EPYC)."]}}